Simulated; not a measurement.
{"formula": "Ga2GeSe", "space_group": "I-42d", "property": "point defect", "of": {"defect": "interstitial Se"}, "method": {"name": "HSE06 supercell at one k-point, with the atoms held where r²SCAN left them after a search in PBEsol, and corrected for its size", "program": "VASP 6.6.1, with our DFT code for the band gap and the permittivities, and pydefect 0.10.1 for the correction", "known_error": "This sort of defect wasn't checked systematically, but donors' levels deeper than 0.1 eV were 0.3 eV from measured ones on average, and anion vacancies' 0.5 eV."}, "notes": ["Charges from +2 to −2 were calculated, in a supercell of 48 atoms whose images lie 10.7 Å apart. There, at one mean-value k-point, away from Γ, VASP relaxed 16 defect structures with PBEsol, and then, with r²SCAN, the best at each charge that the defect held. A relaxation stops, often at its first step in the second functional, once it is predicted to gain under 4 meV more in the first or 8 meV in the second, and that gain is counted. One that runs out of steps may have up to 50 meV left. The size correction (after Kumagai and Oba) uses a static permittivity of 15.5 to 16.4 by axis.", "Only its likeliest places were calculated, so a lower one may have been missed. Only the nearest neighbours are listed, so longer bonds may be left out."], "values": {"host_band_gap_eV": 1.2, "stable_charges": [2, 0], "transition_levels": [{"charges": "+2/0", "above_valence_band_eV": 0.33, "below_conduction_band_eV": 0.87}]}, "structure": {"cell": {"a": 5.728, "c": 11.579}, "sites": [["Ga", "8d", 0.2283, 0.25, 0.125], ["Ge", "4a", 0, 0, 0], ["Se", "4b", 0, 0, 0.5]], "relaxed_in": "r²SCAN", "starting_structure": "a calculated one from the Alexandria database"}, "ground_state": {"method": "r²SCAN", "program": "our DFT code", "energy_above_hull_meV_per_atom": 0, "magnetic_order": "none"}, "notes_on_the_results": {"notes": ["VASP then ran HSE06 on five of the defect's structures and on the perfect cell, with the atoms held. Those are the states that were stable in r²SCAN or might become so, and the hybrid hasn't tested any other charge. The valence-band top is the perfect cell's highest level, moved by r²SCAN's step from its k-point to the true top, and the gap of 1.2 eV is HSE06's by our DFT code.", "As the Fermi level rises through the gap, the defect's charge goes from +2 to 0. (+2/0) lies 0.33 eV above the valence-band top and 0.87 eV below the conduction-band bottom. It takes more than one electron at once (negative U), and there the charge +1 lies 0.26 eV higher. No negative state was found to be stable in the gap (though the crossing (0/−2) lies only 0.17 eV inside the conduction band).", "Counting from the valence-band top, the study from r²SCAN's energies, in the same gap, has (+2/0) at 0.20 eV.", "At a charge of 0, it has 3 Ga at 2.40 to 2.89 Å, 1 Se at 2.55 Å and 1 Ge at 2.87 Å, and one Se atom has moved 1.3 Å away from it. At a charge of +2, it has 2 Ga at 2.32 to 2.62 Å and 1 Ge at 2.54 Å, and one Se atom has moved 1.4 Å away from it.", "The remaining notes are on the crystal's structure and ground state.", "At its size, the gap in r²SCAN is typically 20 to 40% too narrow, by our tests, and can be under half the real one."]}, "run_times": {"this_property": ["Our DFT code, r²SCAN single point (8 atoms, 75 k-points): 15 s on 4 vCPUs (Intel Xeon).", "Our DFT code, HSE06 single point with band energies (8 atoms, 75 k-points, bands at 1 k-point): 26 s on 16 vCPUs (AMD EPYC).", "Our DFT code, r²SCAN single point with band energies (8 atoms, 5×5×5 k-mesh, bands at 4 k-points): 10 s on 4 vCPUs (AMD EPYC).", "Our DFT code, r²SCAN DFPT Γ-point phonons, permittivity and Born charges with their ground state (8 atoms, 147 k-points, further k-points of its own for the field's response): 79 s on 16 vCPUs (AMD EPYC).", "pydefect, finite-size charge corrections, 23 runs: 2 to 4 s each on 4 vCPUs, summing to 56 s.", "Its runs, timed or not, include those on the perfect crystal, and the semilocal search for the defect's structures."]}}